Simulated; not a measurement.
{"formula": "Ca2ScTaO6", "space_group": "P2_1/m", "property": "effective masses", "method": {"name": "r²SCAN without spin–orbit coupling or phonons, as the bare bands' conductivity masses, averaged over each edge's carriers at 300 K", "program": "The DFT code and BoltzTraP2 26.3.1", "known_error": "In our tests against HSE06 with spin–orbit coupling, r²SCAN's mean masses were 8% off for the electrons of 12 semiconductors and 13% off for the holes of nine, which were mostly too light."}, "notes": ["A carrier's mass is the harmonic mean over directions.", "The distance to the next band is the least at one k-point, among the states within 0.1 eV of the edge.", "Spin–orbit coupling on its heavy atoms can change the masses markedly.", "Coordinates of k are in the reciprocal axes of the conventional cell.", "The remaining notes are on the crystal's structure and ground state.", "In a wide-gap oxide of Ti, V, Nb, Ta, Mo or W, the gap in r²SCAN is typically 0 to 15% below the measured edge of absorption, by our tests."], "caution": "The crystal's structure or ground state is in some doubt; see the notes after the results.", "structure": {"cell": {"a": 5.5, "b": 7.823, "c": 5.678, "beta": 90.21}, "sites": [["Ca", "2e", 0.0137, 0.25, 0.4396], ["Ca", "2e", 0.4945, 0.25, 0.9561], ["Sc", "2a", 0, 0, 0], ["Ta", "2d", 0.5, 0, 0.5], ["O", "2e", 0.5955, 0.25, 0.5306], ["O", "2e", 0.9008, 0.25, 0.0382], ["O", "4f", 0.2103, 0.0503, 0.6904], ["O", "4f", 0.3115, 0.0505, 0.2121]], "relaxed_in": "r²SCAN", "starting_structure": "a calculated one from the Open Quantum Materials Database"}, "values": {"electron_mass_mₑ": 1.2, "electron_masses_by_direction_mₑ": {"along b": 0.81, "along [10−1]": 1.2, "at 2° from [101]": 2.1}, "electron_density_of_states_mass_mₑ": 1.6, "effective_density_of_conduction_states_at_300_K_per_cm3": 5e+19, "conduction_bottom_at": "Γ", "distance_to_the_next_conduction_band_eV": 0.02, "hole_mass_mₑ": 1.4, "hole_masses_by_direction_mₑ": {"along b": 0.56, "at 19° from [10−1]": 3.3, "at 21° from [101]": 11}, "hole_density_of_states_mass_mₑ": 2.4, "effective_density_of_valence_states_at_300_K_per_cm3": 9.1e+19, "valence_top_at": "zone-boundary point k = (0.5, 0, −0.5)", "distance_to_the_next_valence_band_eV": 0.1}, "ground_state": {"method": "r²SCAN", "program": "dft", "energy_above_hull_meV_per_atom": 23, "magnetic_order": "none"}, "notes_on_the_results": {"notes": ["The remaining notes are on the crystal's structure and ground state.", "The crystal lies 23 meV per atom above another structure of this formula, one from the Materials Project in space group P2_1/c."]}, "run_times": {"this_property": ["r²SCAN single point with band energies, 5 runs (20 atoms, 36 k-points): from 12 s (bands at 76 k-points) to 20 s (bands at 287 k-points) on 16 vCPUs (AMD EPYC), summing to 81 s.", "BoltzTraP2, band interpolation and Boltzmann transport (20 atoms, 7 bands, 587 irreducible k-points): 6 s on 4 vCPUs (AMD EPYC).", "Together these used 22 vCPU-minutes."]}}